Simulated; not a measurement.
{"formula": "BaMnP2O7", "space_group": "P-1", "property": "surface energy and band edges", "of": {"face": "(0 1 -1)", "termination": "O, with O at 0.28 Å and Ba at 0.51 Å beneath it as cut"}, "method": {"name": "r²SCAN+U (U = 1.7 eV on Mn) on a slab, with HSE06 for the band edges that are marked so", "program": "dft", "known_error": "Magnets with a gap are untested, and on ten faces of other crystals ionisation energies were on average 0.8 eV too low in r²SCAN and 0.4 eV off in HSE06, and up to 1.7 and 1.1 too low. No slab in those tests had a U."}, "notes": ["The slab was started in the crystal's magnetic order, and no other was tried at the face.", "The band edges are the crystal's own, and leave out the face's states in the gap.", "The moments are sizes, for each element's outermost atoms, however deep those lie. Each is within a sphere whose radius is about 0.4 of its atom's shortest bond, so a change in that bond at the face changes the value by that alone.", "The cut breaks 11.8 Ba–O (2.72 to 3.00 Å) and 3.9 Mn–O (2.19 Å) bonds per nm², for the two new faces together.", "With a U, the d or f electrons at a face may have several states, and no other was sought.", "The slab is bare and stoichiometric. A learned potential (PET-OMat) chose its cut and starting positions, from which r²SCAN+U relaxed it, with its middle held. A reconstruction may have been missed.", "The remaining notes are on the crystal's structure and ground state.", "In our tests on oxides of divalent Mn or Ni, the gap in r²SCAN with a U was mostly too narrow, by up to 1.8 eV.", "r²SCAN+U can choose the wrong magnetic order, or give one to a crystal that really has none."], "caution": "Some of these results are doubtful; see the notes after them.", "values": {"surface_energy_J_per_m2": 0.6, "ionisation_energy_eV": 5.35, "electron_affinity_eV": 0.79, "ionisation_energy_hse06_eV": 6.07, "electron_affinity_hse06_eV": 0.47, "gap_at_face_eV": 3.82, "filled_surface_states_above_valence_top_eV": 0.59, "empty_surface_states_below_conduction_bottom_eV": 0.15, "tensile_surface_stress_averaged_over_directions_N_per_m": -0.4, "outer_atoms_move_out_from_slab_middle_A": {"O": -0.38}, "moment_within_spheres_of_topmost_atoms_μB": {"Mn": 4.13}, "their_moment_within_spheres_in_the_crystal_μB": {"Mn": 4.19}}, "structure": {"cell": {"a": 5.475, "b": 7.21, "c": 7.609, "alpha": 102.42, "beta": 90.58, "gamma": 93.63}, "sites": [["Ba", "2i", 0.2224, 0.2712, 0.4342], ["Mn", "2i", 0.2057, 0.1224, 0.8971], ["P", "2i", 0.2856, 0.6766, 0.9025], ["P", "2i", 0.2871, 0.7681, 0.2929], ["O", "2i", 0.0656, 0.8899, 0.3059], ["O", "2i", 0.0944, 0.8268, 0.9013], ["O", "2i", 0.2274, 0.4945, 0.7692], ["O", "2i", 0.2667, 0.6245, 0.0988], ["O", "2i", 0.2797, 0.6483, 0.4333], ["O", "2i", 0.4577, 0.2304, 0.1074], ["O", "2i", 0.4742, 0.1089, 0.698]], "relaxed_in": "r²SCAN+U (U = 1.7 eV on Mn)", "starting_structure": "a calculated one from the Materials Project", "slab": {"atoms": 132, "thickness_A": 17.3, "surface_cell": {"a": 9.29, "b": 10.95, "gamma": 93.3}}}, "ground_state": {"method": "r²SCAN+U", "program": "dft", "energy_above_hull_meV_per_atom": 0, "magnetic_order": "antiferromagnetic"}, "notes_on_the_results": {"notes": ["The lowest of the face's empty states lies only 0.94 eV under the vacuum level, and so may reach well outside the face.", "The surface stress isn't converged with thickness: a thinner slab gives 0.0 N/m."]}, "run_times": {"this_property": ["The learned potential PET-OMat, first guess at the structure, which DFT may not use (44 atoms): 13 s on 4 vCPUs (AMD EPYC).", "The learned potential PET-OMat, screening and relaxations of candidate slabs, 4 runs: from 3.7 min (at most 96 atoms, 1 face) to 25 min (at most 200 atoms, 8 faces) on 16 vCPUs (AMD EPYC), summing to 44 min.", "r²SCAN+U relaxation in a fixed cell, 6 runs (4 k-points, spin-polarised, cell with vacuum): from 98 s (88 atoms, 7 steps) to 3.2 min (132 atoms, 7 steps) on 16 vCPUs (AMD EPYC), summing to 15 min.", "r²SCAN+U single point, 12 runs (spin-polarised): from 21 s (44 atoms, 30 k-points) to 2.7 min (132 atoms, 9 k-points, cell with vacuum) on 16 vCPUs, summing to 16 min.", "r²SCAN+U single point with band energies, 5 runs (spin-polarised): from 13 s (44 atoms, 8 k-points, bands at 1 k-point) to 8.0 min (132 atoms, 6 k-points, bands at 14 k-points, cell with vacuum) on 16 vCPUs, summing to 19 min.", "HSE06 single point with band energies (44 atoms, 8 k-points, bands at 1 k-point, spin-polarised): 60 s on 16 vCPUs (AMD EPYC).", "HSE06 single point, 3 runs (88 atoms, 4 k-points, spin-polarised, cell with vacuum): 4.8 to 5.7 min each on 16 vCPUs (AMD EPYC), summing to 15 min.", "Together these used 29 vCPU-hours.", "These runs were for 3 cuts of its faces together."]}}